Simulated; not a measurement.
{"step": "COOH* → CO* + OH*", "face": "γ-TiAl(110)", "about": "Part of a network of reactions for the thermal atomic layer deposition of TiAl on itself. The slab was cut from the crystal at rev-vdW-DF2's lattice (a = 2.808, c = 4.064 Å), and is 8.4 Å thick, with its lowest 57% of atoms held and Al outermost. Its indices are those of the usual four-atom cell, whose a is √2 times that one. In rev-vdW-DF2 it had the lowest surface energy, by only 1 to 3%, of 8 endings of 5 low-index faces that aren't polar, each in its smallest cell, at chemical potentials midway between those of the film's equilibria with its two neighbouring solids. In rev-vdW-DF2's tests of this slab with Cl, CO and an adatom, a finer k-mesh than the energies' moved an energy of adsorption by up to 0.02 eV (1.3%), a wider cell (where the site was the same) by 0.02 eV (1.4%), and more held layers by 0.09 eV (6.0%), where the percentages are of those energies' mean size. The film is taken to be this form of the crystal, though it may grow in another, or be amorphous. The clean slab has no moment in rev-vdW-DF2, but r²SCAN+rVV10 has a magnetic state that is 5 meV an atom lower, which isn't used.", "method": "Plane-wave PAW DFT in our DFT code. rev-vdW-DF2 made the structures and vibrations, from starts that learned potentials proposed, and r²SCAN+rVV10, optB88-vdW and RPBE are single points on those structures. optB88-vdW is close kin to rev-vdW-DF2, so their agreement shows little, and RPBE has no dispersion, so it binds large fragments too weakly. A star marks what is adsorbed. Each fragment is alone in its cell on a clean face, where a film that grows is crowded and rough. Energies are electronic, with no zero-point energy unless they say so. The slab is Al48Ti36, with its lowest 48 atoms held, in a cell of 1.37 nm² by 25 Å, with a dipole correction. Its k-mesh is 2×2 shifted for structures and 3×3 for energies, which are extrapolated from a Gaussian smearing of 0.2 eV. Each energy had a search for lower electronic states. rev-vdW-DF2's also tested for a magnet, and the other methods have spin only where it found one. Wavenumbers are with the slab held still, so by the reduced mass the stretch of a bond to one of its atoms is too low, by up to about half where that atom is much the lighter. Reactants and products are each at their lowest found, and apart, from runs that aren't among those timed here. Atoms count as bonded within 1.22 times the sum of their covalent radii plus 0.1 Å, and hollows of different stacking aren't told apart.", "search": "The learned potential PET-MAD began 18 scans and 40 guesses with the bonds half made, and refined the lowest, which it also tried at 24 other places. Another learned potential climbed from 32 copies of the lowest tops. DFT tried 1 of the lowest paths, and a lower one may exist. Moves between sites and conformers are taken to be faster than the step. One calculator jumped between all these structures, which is the likely cause of any warning on its trajectory's energy.", "known_errors": ["Against 15 barriers of small molecules on Ru, Rh, Ir and NiAl, derived from measurements (three are those of functionals that match molecular beams, one of them RPBE), the mean absolute error was 0.41 eV (46% of the mean size) in rev-vdW-DF2, 0.50 (55%) in r²SCAN+rVV10, 0.35 (39%) in optB88-vdW and 0.16 (18%) in RPBE. On average rev-vdW-DF2 put the 7 from the gas 0.56 eV (77%) too low, the 5 splittings on the surface 0.29 eV (31%) too low and the 3 recombinations 0.28 eV (22%) too high. In rev-vdW-DF2, 29 differences between them of over 0.2 eV (0.87 on average) were 58% off, and 86% had the right sign. So rev-vdW-DF2 missed our pass mark (0.2 eV and 25%, with differences under 50% off and 85% right in sign). RPBE met it. Trends between faces are barely tested. No measured case had a halogen, a precursor or a large ligand, or was on Mo or a silicide.", "A random 162 steps were searched again on PET-MAD alone, about three times as hard and from another seed. In rev-vdW-DF2 its top was over 0.1 eV lower (about 14% of a typical barrier) in 24, and that much higher in 11. Only 10 of the lower ones were converged saddles that lead to the products, and those were at most 0.5 eV lower.", "As a test of the program alone, VASP made r²SCAN+rVV10 single points on the same structures for 1099 steps of smaller fragments without spin. Its barriers differed from our DFT code's by a mean 0.004 eV (0.6% of their mean size), and by at most 0.03."], "outcome": "The top is a saddle that was converged on DFT's forces, with a negative curvature along its mode. DFT relaxations from its two sides gave the structures before and after it. Those could stop at 0.05 eV/Å, so either may be a shelf and no true minimum.", "top_above_the_reactants_eV": {"rev-vdW-DF2": 0.05, "r²SCAN+rVV10": 0.06, "optB88-vdW": 0.03, "RPBE": 0.01, "range": "0.05 eV, of values near zero (0.03 eV without RPBE)"}, "reaction_energy_eV": {"rev-vdW-DF2": -1.38, "r²SCAN+rVV10": -1.45, "optB88-vdW": -1.43, "RPBE": -1.4, "range": "0.07 eV, 5% of their mean size (0.07 eV without RPBE)", "signs": "agree"}, "rates": {"about": "By transition-state theory, at kT/h over the highest in free energy of the top and the two sides, with no tunnelling, diffusion or count of equivalent paths. Where two fragments meet, a constant is per site, and is to be multiplied by both coverages. The adsorbate's atoms vibrate harmonically on a rigid slab, with imaginary modes and those under 50 cm⁻¹ raised to that, which understates the entropy of what is loosely bound.", "°C": [200, 300, 400], "forward": {"rev-vdW-DF2_zero_point_change_to_the_top_eV": -0.04, "rev-vdW-DF2_prefactor_over_the_top_at_300_°C_per_s": "7.9e+12", "log10_rate_constant_per_s": {"rev-vdW-DF2": [12.8, 12.8, 12.9], "r²SCAN+rVV10": [12.6, 12.7, 12.8], "optB88-vdW": [13.0, 13.0, 13.0], "RPBE": [13.0, 13.1, 13.1], "range": [0.4, 0.4, 0.3], "range_without_RPBE": [0.4, 0.3, 0.2]}}, "backward": {"rev-vdW-DF2_zero_point_change_to_the_top_eV": 0.0, "rev-vdW-DF2_prefactor_over_the_top_at_300_°C_per_s": "2.8e+12", "log10_rate_constant_per_s": {"rev-vdW-DF2": [-2.8, -0.1, 1.8], "r²SCAN+rVV10": [-3.6, -0.8, 1.2], "optB88-vdW": [-3.1, -0.4, 1.5], "RPBE": [-2.8, -0.1, 1.8], "range": [0.8, 0.7, 0.6], "range_without_RPBE": [0.8, 0.7, 0.6]}}}, "in_rev-vdW-DF2": {"apart": {"COOH*": "O to 1 Al and 1 Ti; C to 1 Al and 2 Ti; O to 1 Al", "CO*": "C to 2 Al and 2 Ti; O to 1 Al", "OH*": "O to 2 Al"}, "along_the_path": {"before": {"eV_against_the_top_on_the_structures_mesh": -0.04, "parting_C2–O3_Å": 1.52, "bonded": "O to 1 Al and 1 Ti; C to 1 Al and 2 Ti; O to 1 Al"}, "top": {"eV_against_the_top_on_the_structures_mesh": 0.0, "parting_C2–O3_Å": 1.74, "bonded": "O to 1 Al and 1 Ti; C to 2 Al and 2 Ti; O to 1 Al"}, "after": {"eV_against_the_top_on_the_structures_mesh": -1.09, "parting_C2–O3_Å": 3.03, "bonded": "O to 1 Al (×2); C to 2 Al and 2 Ti"}}, "at_the_top": {"bonds_to_the_slab_Å": {"O1–Al(s)": [1.88], "O1–Ti(s)": [2.38], "C2–Ti(s)": [2.05, 2.32], "C2–Al(s)": [2.28, 2.49], "O3–Al(s)": [1.88]}, "own_bonds_Å": {"O1–C2": 1.33, "C2–O3": 1.74, "O3–H4": 0.98}, "bader_charge_e": -2.04, "bader_charges_e": {"O1": -1.36, "C2": -0.07, "O3": -1.16, "H4": 0.56}, "work_function_eV": {"clean": 4.29, "with_it": 4.11}, "d_band_centre_of_the_bonded_atoms_when_clean_eV": 1.13, "largest_move_of_a_slab_atom_Å": 0.4, "wavenumbers_cm-1": "310i 143 191 255 364 427 449 554 651 866 1141 3552", "structure_Å": "O1 0.00 0.00 1.00; C2 0.85 -0.89 0.50; O3 2.09 -0.94 1.72; H4 1.88 -0.19 2.31; Ti(s) 0.79 0.77 -1.12; Al(s) -1.59 -0.57 0.17; Ti(s) 0.91 -2.00 -1.22; Al(s) 3.09 -0.58 0.16"}}, "run_times": ["a search for a fragment's poses with the learned potential PET-MAD (88 atoms): 432 s on 16 vCPUs (AMD EPYC).", "a search for a step's saddles with the learned potential PET-MAD (88 atoms): 1,337 s on 16 vCPUs (AMD EPYC).", "rev-vdW-DF2 search for a saddle and its ends in our DFT code, with the learned potential PET-MAD choosing the steps (88 atoms): 719 s on 16 vCPUs (Intel Xeon).", "rev-vdW-DF2 relaxation of a slab in our DFT code (84 atoms): 24 s on 16 vCPUs (AMD EPYC).", "rev-vdW-DF2 single point on a slab in our DFT code, with a search for lower electronic states, 3 runs (84 to 88 atoms): 22 to 297 s each on 16 vCPUs (AMD EPYC).", "r²SCAN+rVV10 single point on a slab in our DFT code, with a search for lower electronic states, 2 runs (84 to 88 atoms): 85 to 174 s each on 16 vCPUs (AMD EPYC).", "optB88-vdW single point on a slab in our DFT code, with a search for lower electronic states, 2 runs (84 to 88 atoms): 35 to 160 s each on 16 vCPUs (AMD EPYC, Intel Xeon).", "RPBE single point on a slab in our DFT code, with a search for lower electronic states, 2 runs (84 to 88 atoms): 26 to 56 s each on 16 vCPUs (AMD EPYC, Intel Xeon).", "searches for saddles and their ends with a learned potential, and not DFT (88 atoms): 30 s on one shared H100.", "rev-vdW-DF2 force constants of an adsorbate by finite differences in our DFT code (88 atoms): 340 s on 16 vCPUs (AMD EPYC)."]}